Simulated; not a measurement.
{"formula": "Ba3P14", "space_group": "P2_1/c", "property": "surface energy and band edges", "of": {"face": "(0 0 1)", "termination": "2 P (out of 3 P), with 2 P at 0.41 Å, P at 1.31 Å, P (out of 3 P) at 2.14 Å and Ba at 2.43 Å beneath it as cut"}, "method": {"name": "r²SCAN on a slab", "program": "dft"}, "notes": ["The cut isn't flat, but goes round some atoms.", "The slab is bare and stoichiometric. A learned potential (PET-OMat) chose its cut and starting positions, from which r²SCAN relaxed it, with its middle held.", "The remaining notes are on the crystal's structure and ground state.", "The gap in r²SCAN is typically 20 to 30% too narrow, by our tests."], "caution": "Some of these results are doubtful; see the notes after them.", "structure": {"cell": {"a": 6.563, "b": 13.136, "c": 12.097, "beta": 122.28}, "sites": [["Ba", "2a", 0, 0, 0], ["Ba", "4e", 0.1783, 0.1518, 0.3841], ["P", "4e", 0.0534, 0.1512, 0.6494], ["P", "4e", 0.263, 0.2247, 0.1431], ["P", "4e", 0.2807, 0.011, 0.686], ["P", "4e", 0.296, 0.0864, 0.8557], ["P", "4e", 0.3732, 0.7141, 0.7258], ["P", "4e", 0.3884, 0.6815, 0.5525], ["P", "4e", 0.4083, 0.5632, 0.8142]], "relaxed_in": "r²SCAN", "starting_structure": "a measured one from the Crystallography Open Database", "slab": {"atoms": 102, "thickness_A": 30.7, "surface_cell": {"a": 6.56, "b": 13.14, "gamma": 90.0}}}, "values": {"surface_energy_J_per_m2": null, "ionisation_energy_eV": null, "electron_affinity_eV": null}, "ground_state": {"method": "r²SCAN", "program": "dft", "energy_above_hull_meV_per_atom": 0, "magnetic_order": "none"}, "notes_on_the_results": {"notes": ["More than 3.5 Å below the face, neighbouring atoms move 0.8 Å against each other as the slab relaxes, so it may no longer be a piece of this crystal. So its figures are unreliable, and none is given as a value.", "The cut breaks 13.9 Ba–P (3.30 to 3.71 Å) bonds per nm², besides 2.3 Ba–P (3.82 Å) contacts, for the two new faces together."], "on_the_method": {"known_error": "None applies, since it gives no value."}}, "run_times": {"this_property": ["The learned potential PET-OMat, first guess at the structure, which DFT may not use (34 atoms): 10 s on 4 vCPUs (Intel Xeon).", "The learned potential PET-OMat, screening and relaxations of candidate slabs, 4 runs: from 98 s (at most 128 atoms, 1 face) to 5.7 min (at most 128 atoms, 12 faces) on 16 vCPUs (AMD EPYC), summing to 13 min.", "r²SCAN relaxation in a fixed cell, 5 runs (cell with vacuum): from 32 s (68 atoms, 3 k-points, 6 steps) to 2.6 min (102 atoms, 6 k-points, 9 steps) on 16 vCPUs (AMD EPYC), summing to 6.9 min.", "r²SCAN single point, 13 runs: from 12 s (34 atoms, 24 k-points) to 6.5 min (102 atoms, 45 k-points, cell with vacuum) on 16 vCPUs (AMD EPYC), summing to 15 min.", "r²SCAN single point with band energies, 2 runs (bands at 14 k-points, cell with vacuum): 3.1 min (102 atoms, 15 k-points) and 3.2 min (136 atoms, 4 k-points) on 16 vCPUs (AMD EPYC).", "r²SCAN single point with band energies, 2 runs (34 atoms, bands at 1 k-point): 21 s (12 k-points) and 21 s (8 k-points) on 4 vCPUs (AMD EPYC).", "HSE06 single point with band energies (34 atoms, 8 k-points, bands at 6 k-points): 43 s on 32 vCPUs (AMD EPYC).", "HSE06 single point (68 atoms, 2 k-points, cell with vacuum): 73 s on 16 vCPUs (AMD EPYC).", "Together these used 12 vCPU-hours.", "These runs were for 4 cuts of its faces together."]}}